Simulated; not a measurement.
{"formula": "LaMnNi3Al", "space_group": "P-6m2", "property": "plasma frequency and Fermi velocity", "method": {"name": "r²SCAN", "program": "The DFT code and BoltzTraP2 26.3.1", "known_error": "In our tests on 28 metals, its plasma frequencies missed the measured ones by 13% in the median and were mostly too high, most of all in the magnets Fe and FeSn, at 1.7 and 2.6 times the measured."}, "notes": ["BoltzTraP2 interpolated the bands from 180 irreducible k-points. The sums over the Fermi surface are at 300 K, without spin–orbit coupling. The plasma frequency is Drude's, unscreened. All electrons are taken to have one mean free path λ, which isn't calculated. Correlations that make electrons heavier are left out.", "These are the figures of the magnetic order that is given, and can change much with that order.", "The remaining notes are on the crystal's structure and ground state.", "r²SCAN can give a metal moments that are too large, or that the real one lacks, and can choose the wrong order."], "values": {"plasma_frequency_eV": 4.09, "rms_fermi_velocity_1e5_m_per_s": 4.28, "resistivity_times_mean_free_path_1e-16_ohm_m2": 13.5, "lowest_plasma_frequency_eV": 3.17, "highest_plasma_frequency_eV": 5.48, "resistivity_times_mean_free_path_along_best_axis_1e-16_ohm_m2": 7.39, "resistivity_times_mean_free_path_along_worst_axis_1e-16_ohm_m2": 22.9, "spin_polarisation_of_current_percent": -8}, "structure": {"cell": {"a": 5.295, "c": 3.86}, "sites": [["La", "1a", 0, 0, 0], ["Mn", "1c", "1/3", "2/3", 0], ["Ni", "3k", 0.5009, 0.4991, 0.5], ["Al", "1e", "2/3", "1/3", 0]], "relaxed_in": "r²SCAN", "starting_structure": "a calculated one from the Materials Project"}, "ground_state": {"method": "r²SCAN", "program": "dft", "energy_above_hull_meV_per_atom": 58, "magnetic_order": "ferromagnetic"}, "notes_on_the_results": {"notes": ["The plasma frequency is 3.17 eV in the ab plane and 5.48 along c, with a root mean square of 4.09.", "The resistivity times λ is 22.9 × 10⁻¹⁶ Ω m² in the ab plane and 7.39 along c, with a harmonic mean of 13.5.", "The mean plasma frequency is 2.77 eV for the majority spin and 3.00 eV for the minority spin, which add in squares. In these sums the two spins have 0.23 and 0.31 states per eV and atom, with root-mean-square velocities of 4.47 and 4.15 × 10⁵ m/s. With one relaxation time, the current's spin polarisation is 8%, in favour of the minority spin."]}, "run_times": {"this_property": ["r²SCAN single point with band energies, 3 runs (6 atoms, 1,872 k-points, spin-polarised): from 9 s (bands at 84 k-points) to 27 s (bands at 320 k-points) on 16 vCPUs (AMD EPYC), summing to 52 s.", "BoltzTraP2, band interpolation and Boltzmann transport, 2 runs (6 atoms, 11 bands): 11 s (84 irreducible k-points) and 13 s (180 irreducible k-points) on 4 vCPUs (AMD EPYC).", "Together these used 15 vCPU-minutes."]}}